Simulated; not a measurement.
{"formula": "Na6IrO6", "space_group": "R-3", "property": "refractive index and optical absorption", "method": {"name": "r²SCAN by independent particles, moved to HSE06's gap, without excitons, local fields, phonons or spin–orbit coupling", "program": "dft", "known_error": "We have no test on magnets, and in our tests on 54 other crystals with direct gaps over 1.2 eV, it missed the refractive index measured below the gap by 3% on average."}, "notes": ["Spin–orbit coupling, which is left out, may change the gap and this spectrum.", "The onsets share the error of HSE06's gap. In our one test on a magnet of a 4d or 5d metal HSE06's gap was about 2 eV wider than the measured one, and in 44 magnetic insulators of 3d metals it missed by 0.7 eV on average.", "The remaining notes are on the crystal's structure and ground state.", "With spin–orbit coupling a gap in r²SCAN is usually too narrow, so it needn't be nearer the real one than the gap without.", "The magnetic orders were compared without spin–orbit coupling, which is strong on Ir, and can change which is lowest.", "r²SCAN can choose the wrong magnetic order, or give one to a crystal that really has none."], "caution": "Some of these results are doubtful; see the notes after them.", "values": {"refractive_index_at_long_wavelengths": 2.06, "electronic_permittivity": 4.24, "refractive_index_at_589_nm": 2.35, "refractive_index_at_589_nm_by_polarisation": {"across c": 2.36, "along c": 2.33}, "birefringence_at_long_wavelengths": 0.024, "birefringence_at_589_nm": 0.029, "abbe_number": null, "onset_of_direct_absorption_at_1_per_μm_eV": 2.41, "onset_above_band_gap_eV": 0.05, "onset_of_direct_absorption_at_10_per_μm_eV": 2.51, "direct_absorption_at_589_nm_per_μm": 0, "efficiency_of_an_ideal_solar_cell_0.5_μm_thick_by_direct_absorption_percent": 11.4}, "structure": {"cell": {"a": 8.842, "c": 7.336}, "sites": [["Na", "18f", 0.0483, 0.2617, 0.6696], ["Ir", "3a", 0, 0, 0], ["O", "18f", 0.0448, 0.1982, 0.1567]], "relaxed_in": "r²SCAN", "starting_structure": "a guess, made by putting other elements into another crystal's structure, and relaxing or resizing it with learned potentials"}, "ground_state": {"method": "r²SCAN", "program": "dft", "energy_above_hull_meV_per_atom": 0, "magnetic_order": "antiferromagnetic"}, "notes_on_the_results": {"notes": ["Every transition is moved up by 1.21 eV, which makes the least direct gap 2.40 eV, as in HSE06. The band gap in HSE06 is 2.36 eV, and without phonons nothing is absorbed between the two.", "The transition across r²SCAN's least direct gap is weak: its Kane energy 2|p|²/m is 0.05 eV, as a mean over polarisations (0.08 across c and 0.00 along c). That is summed over the 2 transitions within about 0.03 eV of the lowest. No transition at that point up to 3.0 eV higher has a mean Kane energy of 1 eV.", "The polarisations' onsets lie close together: their spread, from where one reaches 1 per μm to where all do, is 0.02 eV.", "Up to 9 eV, the mean ε₂, smoothed by 0.1 eV, has peaks of 4.7 at 2.6 eV, 11 at 3.8 eV, 2.6 at 5.3 eV and 4.6 at 6.9 eV.", "The mean index rises by 1.0790 from 656 to 486 nm, for an Abbe number of 1.3, which doesn't count, since the crystal absorbs at or near those wavelengths.", "Sunlight (AM1.5G) offers 8.1 mA/cm² above the band gap of 2.36 eV, of which a film 500 nm thick on a mirror, with no reflection at its front, absorbs 6.0. With only the radiative loss of a perfect absorber with that gap, a film's efficiency would be 11.4%. That is as uncertain as the absorption near the edge.", "The shift exceeds the gap that it corrects, so the strength of the absorption near the edge is uncertain. Where that absorption is strong, the index is uncertain too, even at long wavelengths. In a magnet one shift for all transitions is crude, and those within an ion's own shell, which colour many such crystals, are missing. If p, d or f levels of Ir form a band edge, spin–orbit coupling mixes them, which can brighten a weak or forbidden transition, though not one that parity forbids.", "The remaining notes are on the crystal's structure and ground state.", "Without a U, the gap in r²SCAN of a compound with moments on an open d shell can be several times too narrow."]}, "run_times": {"this_property": ["HSE06 single point with band energies (26 atoms, 3×3×3 k-mesh, bands at 5 k-points, spin-polarised): 38 s on 16 vCPUs (AMD EPYC).", "r²SCAN single point with independent-particle optics (26 atoms, 162 k-points, 191 bands, k·p interpolation between the k-points, spin-polarised): 59 s on 16 vCPUs (Intel Xeon).", "r²SCAN single point with independent-particle optics (26 atoms, 162 k-points, 1 k-point for the optics, 43 empty bands, spin-polarised): 35 s on 16 vCPUs (Intel Xeon).", "Together these used 35 vCPU-minutes."]}}